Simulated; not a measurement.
{"material": "amorphous SiO₂/largely crystalline HfO₂ with an oxide layer of 50% Pa and 50% Ti, at 3.6×10¹⁴ cations/cm²", "family": "thinner and thicker dipole layers between amorphous silica and largely crystalline hafnia", "design": {"dopant": "Pa", "codopant": "Ti", "share": 50, "cations": 4}, "added_cations_1e14_per_cm2": {"Pa": 1.81, "Ti": 1.81}, "method": "Learned potentials made this structure. NEP89 quenched the two films, and PET-MAD relaxed them, and then, with every mass set to 25 u, melted the middle of the stack at 5000 K, held it at 3200 K for 4.5 ps, cooled it to 1400 K in 9 ps and then to 100 K, and relaxed it. r²SCAN at 500 eV (PAW, Γ point, dipole correction) then relaxed it for up to 12 steps, towards 0.12 eV/Å. Atoms tagged 0 stayed where the potentials put them, and those tagged 2 moved as one body. The undoped stacks' and crystalline oxides' values were calculated beforehand in the DFT code, with the same PAW files. A threshold shift is the vacuum step of a blank, which is the same stack with a layer of HfO₂, less this stack's. The blank's layer has as many cations as this one. What HSE06 adds to the blank is taken from a blank with eight. No cell was tested for whether bonds still join the silica to the hafnia.", "check_against_measurements": "At this dose the method failed its check. With La, Al and Y, mean shifts from the blank were 0.165 V off, where predicting no shift gives 0.166, though the three came out in the measured order. From the stack with no layer, which wasn't the check's zero, they were 0.05 V off. The measured values were interpolated or scaled from other doses, and the other elements and quantities are unchecked at this one. No measured shift was compared for Pa. Measured with Ti alone, in other stacks: about +0.25 V for 1 nm of its oxide (Maeng et al., Applied Physics Letters 96, 082905, 2010).", "limits": "There is no silicon channel, gate metal or fixed charge, and the layer was put at the interface by hand. The potentials have no explicit long-range electrostatics. PET-MAD's energies favour large dipoles more than r²SCAN's do, so it probably exaggerates differences between layers. The slab's free faces can set its gap. The melt's height is fixed by an assumed volume for each oxide, which the added thickness mostly repeats.", "note": "This is one small glass. Its step scatters from glass to glass by 0.6 to 1.2 V, depending on the layer, so only the mean of many is a prediction. A state's shares are as the DFT code divides it among the atoms, and another division would give other shares.", "zero_of_the_shifts": "The blank only adds HfO₂ to HfO₂, which should shift nothing, yet its vacuum step lies 0.21 ± 0.05 V from that of the stack with no layer, for an unknown cause. So the zero of these shifts is unsure by about that much, and those from the blank were mostly more negative than the measured ones. This layer's mean shift is negative from the blank and positive from the stack with no layer, so the calculation doesn't show which way it moves a threshold.", "threshold_shift_of_all_cells_V": {"mean": -0.113, "standard_error": 0.058, "cells": 128, "mean_from_the_stack_with_no_layer": 0.1}, "r2SCAN": {"vacuum_step_hafnia_less_silica_eV": -0.23, "slab_gap_eV": 2.642, "highest_filled_state_shares": {"O": 0.95, "Si": 0.0, "Hf": 0.05, "Pa": 0.0, "Ti": 0.0}, "lowest_empty_state_shares": {"O": 0.09, "Si": 0.0, "Hf": 0.0, "Pa": 0.9, "Ti": 0.0}, "threshold_shift_V": -0.455, "largest_force_left_eV_per_angstrom": 0.081, "dopants": {"Pa": {"effective_coordination_number": 4.75, "oxygen_bond_angstrom": 2.123, "share_of_its_oxygens_on_Si": 0.22, "share_of_its_oxygens_on_Hf": 0.78}, "Ti": {"effective_coordination_number": 3.89, "oxygen_bond_angstrom": 1.829, "share_of_its_oxygens_on_Si": 0.62, "share_of_its_oxygens_on_Hf": 0.38}}, "Si_O_Si_bridges": 41, "oxygens_on_one_Si": 14, "O_O_bonds": 0}, "structure_from_the_learned_potentials": {"cell_angstrom": [10.5, 10.5, 28.0], "elements": "O O O Si O Si Si Si O O O O O O Si O Si Si O O O O O O Si O Si O O Si Si Si O Si O O O Si Si O O O O O O O O Si O O O Si O Si O O O O O O Si O Si O Si O Si O Si O Si O O O O O O O Hf O O O O O O Hf Hf Hf O Hf O Hf O O Hf O O O O O O O O O O Hf O O Hf O O O O Hf O Hf Hf O O O O Hf O Hf O O Hf O O O Hf Hf O O Hf Hf Hf Hf O Hf Hf O O Hf O Pa O O O O O O Pa Ti O O Ti", "tags": "1010001111111110011110001100010101011111001110111010111000000010011100001121121121221222111112221212112112221122111122222121122111112122222122211111111111111", "positions_angstrom": [[6.21, 7.291, 11.158], [4.009, 0.845, 5.685], [10.246, 4.912, 14.526], [4.506, 9.771, 5.8], [3.148, 3.468, 6.152], [2.521, 4.906, 6.749], [3.006, 4.926, 9.691], [9.138, 2.967, 9.17], [4.92, 9.421, 12.0], [5.067, 6.133, 17.701], [9.794, 4.874, 11.853], [10.359, 8.532, 12.199], [1.482, 5.135, 10.215], [6.836, 9.844, 14.729], [6.622, 3.727, 10.714], [4.399, 2.02, 8.045], [7.486, 9.611, 5.991], [4.262, 2.145, 9.642], [4.097, 3.991, 12.929], [3.712, 0.74, 10.236], [7.617, 9.283, 12.015], [7.993, 0.663, 5.85], [10.472, 0.589, 6.234], [8.596, 8.468, 5.577], [6.272, 8.902, 11.21], [6.351, 5.008, 9.716], [9.773, 7.464, 6.133], [3.448, 8.718, 5.089], [9.188, 4.302, 8.262], [3.615, 10.4, 11.604], [3.411, 1.947, 6.747], [8.342, 9.614, 15.374], [0.634, 7.739, 5.243], [0.511, 4.11, 11.041], [2.069, 1.305, 7.406], [2.264, 9.553, 11.513], [8.768, 8.072, 15.14], [9.162, 9.411, 11.497], [2.99, 7.037, 13.599], [2.576, 4.956, 17.429], [2.666, 6.396, 6.041], [0.243, 10.16, 8.63], [9.062, 8.839, 9.97], [3.25, 3.352, 10.021], [1.286, 3.274, 12.174], [9.349, 5.873, 6.06], [6.064, 9.682, 9.8], [1.317, 8.23, 11.51], [1.017, 7.934, 9.935], [8.902, 1.745, 8.128], [5.624, 2.488, 10.394], [9.834, 4.478, 6.774], [4.037, 5.971, 10.382], [9.16, 4.487, 13.335], [0.029, 2.966, 9.988], [1.863, 9.152, 6.929], [10.144, 7.732, 7.71], [6.03, 9.548, 5.218], [9.42, 3.087, 5.968], [0.948, 4.583, 6.922], [9.185, 1.55, 6.528], [3.348, 5.159, 8.106], [5.558, 6.387, 9.972], [7.209, 9.273, 7.554], [2.166, 7.961, 5.814], [6.567, 4.233, 12.222], [10.368, 8.632, 9.025], [8.025, 3.068, 10.299], [1.078, 0.036, 7.29], [4.611, 9.432, 7.397], [5.838, 8.989, 8.352], [5.655, 7.423, 8.74], [5.782, 2.522, 17.183], [5.791, 9.661, 17.303], [1.673, 4.31, 22.859], [5.831, 0.814, 19.281], [8.421, 10.011, 16.904], [4.112, 0.801, 22.909], [2.761, 2.621, 13.232], [7.552, 5.702, 16.901], [1.708, 2.563, 20.902], [0.112, 5.979, 16.924], [1.672, 0.81, 22.855], [6.925, 7.804, 22.86], [0.308, 2.826, 16.814], [5.55, 4.304, 21.386], [0.301, 4.306, 21.384], [8.218, 6.053, 22.484], [2.31, 6.104, 14.705], [10.039, 2.562, 18.678], [3.825, 0.472, 15.71], [1.224, 6.074, 18.679], [3.162, 2.277, 17.559], [4.115, 4.303, 22.91], [5.549, 0.802, 21.387], [9.362, 0.806, 22.911], [5.688, 7.887, 19.315], [1.71, 9.554, 20.901], [9.062, 2.863, 13.401], [9.365, 4.305, 22.909], [8.472, 3.825, 18.607], [8.078, 7.827, 18.609], [9.681, 2.558, 21.094], [3.723, 0.886, 12.875], [1.064, 9.994, 16.821], [8.216, 9.552, 22.485], [9.686, 9.558, 21.096], [4.433, 2.552, 21.096], [8.896, 6.21, 15.675], [0.567, 0.79, 19.19], [6.96, 6.055, 20.9], [9.684, 6.055, 21.09], [2.536, 7.581, 18.242], [6.903, 6.22, 18.707], [2.477, 3.198, 15.119], [1.442, 9.448, 18.75], [8.215, 2.555, 22.486], [4.434, 9.552, 21.093], [6.961, 9.549, 20.902], [6.924, 4.307, 22.856], [1.674, 7.803, 22.853], [6.97, 2.608, 18.835], [1.71, 6.051, 20.897], [7.42, 9.688, 18.61], [3.365, 9.96, 18.387], [4.435, 6.052, 21.093], [0.298, 0.808, 21.386], [5.717, 4.262, 19.182], [2.076, 7.011, 12.238], [0.479, 4.276, 19.3], [4.536, 4.255, 17.228], [1.377, 4.797, 15.78], [9.366, 7.803, 22.906], [0.316, 7.817, 19.282], [0.301, 7.804, 21.381], [5.553, 7.802, 21.386], [2.965, 6.052, 22.482], [2.964, 2.554, 22.485], [4.114, 7.802, 22.91], [4.398, 8.082, 17.791], [2.966, 9.551, 22.484], [6.958, 2.553, 20.903], [6.921, 0.803, 22.856], [4.633, 0.856, 17.631], [8.42, 1.176, 18.835], [1.739, 1.291, 16.206], [9.266, 0.14, 14.49], [4.61, 7.883, 15.827], [2.952, 8.629, 13.992], [4.568, 6.626, 13.383], [9.61, 0.455, 11.697], [1.164, 1.275, 13.981], [4.828, 9.403, 14.538], [5.436, 4.956, 13.617], [5.151, 4.524, 15.35], [7.944, 5.364, 13.996], [9.938, 1.272, 13.311]]}, "structure_after_r2SCAN": {"cell_angstrom": [10.5, 10.5, 28.0], "elements": "O O O Si O Si Si Si O O O O O O Si O Si Si O O O O O O Si O Si O O Si Si Si O Si O O O Si Si O O O O O O O O Si O O O Si O Si O O O O O O Si O Si O Si O Si O Si O Si O O O O O O O Hf O O O O O O Hf Hf Hf O Hf O Hf O O Hf O O O O O O O O O O Hf O O Hf O O O O Hf O Hf Hf O O O O Hf O Hf O O Hf O O O Hf Hf O O Hf Hf Hf Hf O Hf Hf O O Hf O Pa O O O O O O Pa Ti O O Ti", "tags": "1010001111111110011110001100010101011111001110111010111000000010011100001121121121221222111112221212112112221122111122222121122111112122222122211111111111111", "positions_angstrom": [[6.153, 7.346, 11.193], [4.009, 0.845, 5.685], [10.314, 4.876, 14.705], [4.506, 9.771, 5.8], [3.148, 3.468, 6.152], [2.521, 4.906, 6.749], [2.986, 4.94, 9.694], [9.126, 2.975, 9.186], [4.947, 9.516, 12.062], [5.202, 6.344, 17.816], [9.861, 4.862, 11.996], [10.362, 8.535, 12.215], [1.468, 5.126, 10.248], [6.78, 9.688, 14.856], [6.611, 3.766, 10.768], [4.399, 2.02, 8.045], [7.486, 9.611, 5.991], [4.262, 2.166, 9.652], [4.094, 3.904, 13.118], [3.713, 0.778, 10.291], [7.621, 9.324, 12.022], [7.993, 0.663, 5.85], [10.472, 0.589, 6.234], [8.596, 8.468, 5.577], [6.262, 8.954, 11.238], [6.342, 5.052, 9.779], [9.773, 7.464, 6.133], [3.448, 8.718, 5.089], [9.188, 4.302, 8.262], [3.594, 10.41, 11.639], [3.411, 1.947, 6.747], [8.29, 9.611, 15.53], [0.634, 7.739, 5.243], [0.519, 4.097, 11.107], [2.069, 1.305, 7.406], [2.288, 9.509, 11.471], [8.839, 8.106, 15.335], [9.177, 9.446, 11.531], [2.97, 7.035, 13.639], [2.676, 5.13, 17.594], [2.666, 6.396, 6.041], [0.243, 10.16, 8.63], [9.071, 8.889, 9.994], [3.245, 3.37, 10.002], [1.35, 3.245, 12.193], [9.349, 5.873, 6.06], [6.039, 9.691, 9.803], [1.309, 8.205, 11.516], [0.996, 7.908, 9.941], [8.902, 1.745, 8.128], [5.616, 2.529, 10.412], [9.834, 4.478, 6.774], [4.005, 5.999, 10.384], [9.239, 4.496, 13.494], [-0.002, 2.979, 10.041], [1.863, 9.152, 6.929], [10.144, 7.732, 7.71], [6.03, 9.548, 5.218], [9.42, 3.087, 5.968], [0.948, 4.583, 6.922], [9.185, 1.55, 6.528], [3.348, 5.159, 8.106], [5.533, 6.424, 10.005], [7.209, 9.273, 7.554], [2.166, 7.961, 5.814], [6.536, 4.257, 12.285], [10.359, 8.635, 9.036], [8.008, 3.113, 10.31], [1.078, 0.036, 7.29], [4.611, 9.432, 7.397], [5.838, 8.989, 8.352], [5.655, 7.423, 8.74], [5.847, 2.71, 17.395], [5.814, 9.821, 17.505], [1.742, 4.496, 23.082], [5.854, 1.005, 19.48], [8.363, 10.107, 17.034], [4.181, 0.987, 23.132], [2.688, 2.593, 13.395], [7.663, 5.83, 17.124], [1.777, 2.749, 21.126], [0.189, 6.09, 17.086], [1.741, 0.996, 23.079], [6.994, 7.99, 23.083], [0.384, 2.961, 17.061], [5.619, 4.49, 21.609], [0.37, 4.492, 21.607], [8.287, 6.239, 22.707], [2.297, 6.148, 14.784], [10.109, 2.747, 18.93], [3.841, 0.624, 15.842], [1.286, 6.249, 18.864], [3.212, 2.416, 17.71], [4.184, 4.489, 23.133], [5.618, 0.988, 21.61], [9.431, 0.992, 23.135], [5.739, 8.062, 19.524], [1.779, 9.74, 21.125], [9.068, 2.876, 13.527], [9.434, 4.491, 23.132], [8.536, 3.998, 18.886], [8.137, 8.02, 18.86], [9.75, 2.744, 21.317], [3.602, 0.848, 12.958], [1.053, 10.124, 17.068], [8.285, 9.738, 22.708], [9.755, 9.744, 21.319], [4.502, 2.738, 21.319], [8.963, 6.239, 15.829], [0.626, 0.968, 19.408], [7.029, 6.241, 21.123], [9.753, 6.241, 21.313], [2.627, 7.756, 18.545], [6.993, 6.403, 18.924], [2.451, 3.24, 15.273], [1.504, 9.61, 18.996], [8.284, 2.741, 22.71], [4.503, 9.738, 21.317], [7.03, 9.735, 21.126], [6.993, 4.493, 23.079], [1.743, 7.989, 23.076], [7.027, 2.784, 19.062], [1.78, 6.237, 21.12], [7.452, 9.863, 18.811], [3.391, 10.165, 18.534], [4.504, 6.238, 21.316], [0.368, 0.994, 21.609], [5.776, 4.467, 19.377], [2.048, 6.993, 12.281], [0.553, 4.47, 19.513], [4.641, 4.464, 17.412], [1.441, 4.878, 15.977], [9.435, 7.989, 23.129], [0.377, 7.976, 19.488], [0.37, 7.99, 21.604], [5.622, 7.988, 21.61], [3.034, 6.238, 22.705], [3.033, 2.74, 22.708], [4.183, 7.988, 23.133], [4.455, 8.257, 17.997], [3.035, 9.737, 22.707], [7.027, 2.739, 21.126], [6.99, 0.989, 23.079], [4.708, 1.033, 17.802], [8.462, 1.332, 19.01], [1.76, 1.404, 16.45], [9.144, 0.151, 14.589], [4.449, 8.126, 15.995], [2.976, 8.642, 13.967], [4.539, 6.593, 13.443], [9.649, 0.472, 11.809], [1.099, 1.325, 14.213], [4.731, 9.54, 14.649], [5.409, 4.946, 13.717], [5.184, 4.647, 15.492], [8.028, 5.391, 14.13], [9.906, 1.265, 13.459]]}, "run_times": ["melt and quench of 2 cells with the learned potential PET-MAD, 64 runs (157 atoms): 2,881 to 5,072 s each on 4 vCPUs (AMD EPYC, Intel Xeon).", "r²SCAN relaxation, 128 runs (157 atoms): 194 to 1,286 s each on 16 vCPUs (AMD EPYC, Intel Xeon).", "HSE06 single point, 4 runs (157 atoms): 409 to 692 s each on 16 vCPUs (AMD EPYC)."]}